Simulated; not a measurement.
{"formula": "WCr4Ga", "space_group": "F-43m", "property": "orbital make-up of the electronic states", "method": {"name": "r²SCAN, with Löwdin's projections of the states", "program": "our DFT code", "known_error": "In our tests on 61 crystals, our DFT code and VASP agreed within 0.05 eV on a centre and 1 point on a share nine times in ten, but another choice of orbitals often changes a share by 10 to 60% of itself, and typically moves a centre by 0.1 eV, or by 0.3 for an early metal's d and 0.7 for a metal's p."}, "notes": ["Our DFT code projects the states on free atoms' orbitals, made orthogonal by Löwdin's method, and our own script averages over energy, so counts and shares are approximate.", "A shell's centre is the mean energy of the middle 80% of its filled states, over all its element's atoms, and its marks are the means around their 10% and 90% points. Its count includes its share of the bonds, so a formally empty shell has one too.", "Energies are from the Fermi level, and states are counted down to −17 eV. A shell may have gaps between its marks, so its centre is a mean and needn't be a level. Weight in a distant band can pull a mark far out, and the centre too.", "Densities of states are of both spins, and are converged to about 5%, except beside narrow peaks and in dips. Those at the Fermi level are averaged over about 0.1 eV, so beside a steep edge they take in its tail.", "The rest of the states lies in shells that aren't named, such as most elements' outer s, or in no orbital, as between the atoms. Most metals' empty p shells aren't projected on, so their neighbours' counts and shares take in part of that weight.", "These states are calculated without spin–orbit coupling, which would split W 5d.", "The remaining notes are on the crystal's structure and ground state.", "r²SCAN puts the magnetic metals Cr, Fe and Co too low in energy beside many of their compounds, so one that has been made can seem unstable, most of all where that element is among its competing phases."], "structure": {"cell": {"a": 6.716}, "sites": [["W", "4a", 0, 0, 0], ["Cr", "16e", 0.6247, 0.6247, 0.6247], ["Ga", "4c", 0.25, 0.25, 0.25]], "relaxed_in": "r²SCAN", "starting_structure": "a calculated one from the Alexandria database"}, "values": {"filled_shells": {"W 5d": {"electrons_per_atom": 5.0, "centre_eV": -2.7, "lower_mark_eV": -4.8, "upper_mark_eV": -1.0}, "Cr 3d": {"electrons_per_atom": 5.2, "centre_eV": -2.37, "lower_mark_eV": -4.4, "upper_mark_eV": -0.8}, "Ga 4s": {"electrons_per_atom": 1.0, "centre_eV": -8.09, "lower_mark_eV": -9.3, "upper_mark_eV": -4.5}, "Ga 4p": {"electrons_per_atom": 2.4, "centre_eV": -4.05, "lower_mark_eV": -6.1, "upper_mark_eV": -1.8}}, "states_at_the_fermi_level_per_eV_per_atom": 0.54, "mean_states_per_eV_per_atom_in_ranges_from_the_fermi_level": {"−1.5 to 0 eV": 0.8, "−0.3 to 0 eV": 0.54, "0 to 0.3 eV": 0.6, "0 to 1.5 eV": 1.11}, "shares_at_the_fermi_level_percent": {"Cr 3d": 82, "W 5d": 9, "Ga 4p": 3, "Ga 4s": 1, "the rest": 6}, "states_at_the_fermi_level_per_eV_per_atom_of_its_element": {"W 5d": 0.28, "Cr 3d": 0.66, "Ga 4s": 0.02, "Ga 4p": 0.085}}, "ground_state": {"method": "r²SCAN", "program": "our DFT code", "energy_above_hull_meV_per_atom": 292, "magnetic_order": "none"}, "notes_on_the_results": {"notes": ["Within 1.5 eV of the Fermi level the density of states, per eV and atom and averaged over about 0.1 eV, is highest (2.16) at −0.95 eV. It stays above half of that from −1.18 to −0.83 eV. Within 1.5 eV of the Fermi level it is lowest (0.21) at −0.60 eV."]}, "run_times": {"this_property": ["Our DFT code, r²SCAN single point with density of states (6 atoms, 9×9×9 k-mesh, 17×17×17 k-mesh for the density of states): 51 s on 4 vCPUs (Intel Xeon)."]}}